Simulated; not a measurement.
{"formula": "La6P3SeS2", "space_group": "C2/m", "property": "surface energy and work function", "of": {"face": "(1 0 0)", "terminations": ["La2PS, with La2PS at 2.98 Å beneath it as cut", "La2PSe, with La2PS at 3.01 Å beneath it as cut"]}, "method": {"name": "r²SCAN+rVV10 on a slab", "program": "dft", "known_error": "In our r²SCAN tests, work functions were 0.2 eV too low on average and up to 0.7 (37 faces of 16 crystals), and five elements' mean surface energies within 21% of measurement; compounds' are untested."}, "notes": ["The surface stress is rough: in our test on one face of a metal, it went from 0.8 to 1.9 N/m with the mesh and the thickness.", "The cut breaks 5.6 La–P (2.97 to 2.98 Å), 2.8 La–S (3.03 Å) and 2.8 La–Se (3.07 Å) bonds per nm², for the two new faces together.", "The slab's two sides differ, so its energy and stress are their means, and any pair of numbers is in the order of the terminations.", "The slab is bare and stoichiometric. A learned potential (PET-OMat) chose its cut and starting positions, from which r²SCAN+rVV10 relaxed it, with its middle held. A reconstruction may have been missed, and no other thickness was tried."], "structure": {"cell": {"a": 18.493, "b": 4.233, "c": 8.491, "beta": 103.37}, "sites": [["La", "4i", 0.1655, 0, 0.0864], ["La", "4i", 0.1705, 0, 0.5814], ["La", "4i", 0.499, 0, 0.7598], ["P", "2a", 0, 0, 0], ["P", "4i", 0.3339, 0, 0.6673], ["Se", "2c", 0, 0, 0.5], ["S", "4i", 0.3328, 0, 0.1663]], "relaxed_in": "r²SCAN+rVV10", "starting_structure": "a calculated one from the Alexandria database", "slab": {"atoms": 24, "thickness_A": 18.0, "surface_cell": {"a": 4.23, "b": 8.49, "gamma": 90.0}}}, "values": {"mean_surface_energy_J_per_m2": 0.81, "work_function_eV": [2.58, 2.72], "mean_tensile_surface_stress_averaged_over_directions_N_per_m": 1.1, "outer_atoms_move_out_from_slab_middle_A": [{"La": -0.11, "P": 0.02, "S": 0.02}, {"La": -0.14, "P": -0.01, "Se": 0.13}]}, "ground_state": {"method": "r²SCAN+rVV10", "program": "dft", "energy_above_hull_meV_per_atom": 3, "magnetic_order": "none"}, "notes_on_the_results": {"notes": ["Another cut of this face gives 0.86 J/m²."]}, "run_times": {"this_property": ["The learned potential PET-OMat, first guess at the structure, which DFT may not use (12 atoms): 9 s on 4 vCPUs (Intel Xeon).", "The learned potential PET-OMat, screening and relaxations of candidate slabs, 3 runs (at most 112 atoms): from 25 s (1 face) to 4.3 min (17 faces) on 16 vCPUs, summing to 5.4 min.", "r²SCAN+rVV10 relaxation in a fixed cell, 5 runs (cell with vacuum): from 25 s (24 atoms, 45 k-points, 5 steps) to 1.9 min (48 atoms, 16 k-points, 4 steps) on 16 vCPUs, summing to 6.0 min.", "r²SCAN+rVV10 single point, 9 runs: from 34 s (24 atoms, 91 k-points, cell with vacuum) to 3.1 min (48 atoms, 30 k-points, cell with vacuum) on 16 vCPUs, summing to 16 min.", "Together these used 7.4 vCPU-hours.", "These runs were for 5 cuts of its faces together."]}}